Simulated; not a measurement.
{"formula": "Nb10Ge7", "space_group": "P-3m1", "property": "orbital make-up of the electronic states", "method": {"name": "r²SCAN, with Löwdin's projections of the states", "program": "our DFT code", "known_error": "In our tests on 61 crystals, our DFT code and VASP agreed within 0.05 eV on a centre and 1 point on a share nine times in ten, but another choice of orbitals often changes a share by 10 to 60% of itself, and typically moves a centre by 0.1 eV, or by 0.3 for an early metal's d and 0.7 for a metal's p."}, "notes": ["Our DFT code projects the states on free atoms' orbitals, made orthogonal by Löwdin's method, and our own script averages over energy, so counts and shares are approximate.", "A shell's centre is the mean energy of the middle 80% of its filled states, over all its element's atoms, and its marks are the means around their 10% and 90% points. Its count includes its share of the bonds, so a formally empty shell has one too.", "Energies are from the Fermi level, and states are counted down to −17 eV. A shell may have gaps between its marks, so its centre is a mean and needn't be a level. Weight in a distant band can pull a mark far out, and the centre too.", "Densities of states are of both spins, and are converged to about 5%, except beside narrow peaks and in dips. Those at the Fermi level are averaged over about 0.1 eV, so beside a steep edge they take in its tail.", "The rest of the states lies in shells that aren't named, such as most elements' outer s, or in no orbital, as between the atoms. Most metals' empty p shells aren't projected on, so their neighbours' counts and shares take in part of that weight."], "structure": {"cell": {"a": 13.525, "c": 5.387}, "sites": [["Nb", "6g", 0.3313, 0, 0], ["Nb", "6h", 0.3358, 0, 0.5], ["Nb", "6i", 0.0877, 0.9123, 0.2708], ["Nb", "6i", 0.2455, 0.7545, 0.7725], ["Nb", "6i", 0.4205, 0.5795, 0.2297], ["Ge", "1a", 0, 0, 0], ["Ge", "2d", "1/3", "2/3", 0.5034], ["Ge", "6i", 0.1302, 0.8698, 0.7511], ["Ge", "6i", 0.2029, 0.7971, 0.2585], ["Ge", "6i", 0.4636, 0.5364, 0.7533]], "relaxed_in": "r²SCAN", "starting_structure": "a calculated one from the Alexandria database"}, "values": {"filled_shells": {"Nb 4d": {"electrons_per_atom": 4.3, "centre_eV": -2.7, "lower_mark_eV": -6.4, "upper_mark_eV": -0.7}, "Ge 4s": {"electrons_per_atom": 1.2, "centre_eV": -9.75, "lower_mark_eV": -10.9, "upper_mark_eV": -6.7}, "Ge 4p": {"electrons_per_atom": 2.8, "centre_eV": -3.8, "lower_mark_eV": -6.0, "upper_mark_eV": -2.0}}, "states_at_the_fermi_level_per_eV_per_atom": 0.44, "mean_states_per_eV_per_atom_in_ranges_from_the_fermi_level": {"−1.5 to 0 eV": 0.42, "−0.3 to 0 eV": 0.38, "0 to 0.3 eV": 0.54, "0 to 1.5 eV": 0.76}, "shares_at_the_fermi_level_percent": {"Nb 4d": 87, "Ge 4p": 8, "Ge 4s": 1, "the rest": 4}, "states_at_the_fermi_level_per_eV_per_atom_of_its_element": {"Nb 4d": 0.65, "Ge 4s": 0.007, "Ge 4p": 0.081}}, "ground_state": {"method": "r²SCAN", "program": "our DFT code", "energy_above_hull_meV_per_atom": 5, "magnetic_order": "none"}, "notes_on_the_results": {"notes": ["Within 1.5 eV of the Fermi level the density of states, per eV and atom and averaged over about 0.1 eV, is highest (1.10) at +1.10 eV. Within 1.5 eV of the Fermi level it is lowest (0.32) at −1.10 eV."]}, "run_times": {"this_property": ["Our DFT code, r²SCAN single point with density of states (51 atoms, 63 k-points, 432-point k-mesh for the density of states): 11 min on 16 vCPUs (Intel Xeon)."]}}